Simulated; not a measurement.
{"formula": "W2N", "space_group": "P6_3/mmc", "property": "shifts of the vibrations at Γ with pressure", "method": {"name": "harmonic modes at Γ, from force constants by perturbation theory in r²SCAN, in cells with 2% less and more volume, with the shape and atoms relaxed", "program": "The DFT code, with our own scripts for the modes and their slopes", "known_error": "In our only test on a metal, Sb, the slope was nearly twice the measured one, while in 14 insulators without moments, half of 62 measured slopes, all under 10 cm⁻¹ per GPa, were met within 0.4."}, "notes": ["A Grüneisen parameter is −d ln ν/d ln V, and a slope is that times the frequency over the bulk modulus, both at zero pressure and 0 K.", "Under 50 cm⁻¹ neither a Grüneisen parameter nor a slope counts as a value, since a small error in the forces can change them much.", "In our tests, two codes' Grüneisen parameters differed by up to 0.15 for lines above 170 cm⁻¹, and mostly by up to 0.4 for those from 90 to 150, and none under 90 was compared. For a line near 90 cm⁻¹ that pressure softens fast, they were −5.9 and −4.4.", "The k-points can move a metal's low modes far: in our tests a denser mesh raised one by half in one metal, and made a large imaginary one real in another.", "The values leave out spin–orbit coupling."], "caution": "Some of these results are doubtful; see the notes after them.", "structure": {"cell": {"a": 2.85, "c": 10.33}, "sites": [["W", "4f", "1/3", "2/3", 0.6118], ["N", "2c", "1/3", "2/3", 0.25]], "relaxed_in": "r²SCAN", "starting_structure": "a calculated one from the Alexandria database"}, "values": {"highest_mode_slope_cm-1_per_GPa": 3.3, "highest_mode_gruneisen_parameter": 2.12, "least_gruneisen_parameter_of_modes_from_50_cm-1": 1.44, "modes": [{"frequency_cm-1": 41, "symmetry": "E2g", "allowed_in": "Raman", "gruneisen_parameter": null, "slope_cm-1_per_GPa": null, "kinetic_energy_and_motion": "W 97%"}, {"frequency_cm-1": 107, "symmetry": "E2u", "allowed_in": "neither Raman nor infrared", "gruneisen_parameter": 1.6, "slope_cm-1_per_GPa": 0.5, "kinetic_energy_and_motion": "W 100%"}, {"frequency_cm-1": 108, "symmetry": "E1g", "allowed_in": "Raman", "gruneisen_parameter": 2.2, "slope_cm-1_per_GPa": 0.6, "kinetic_energy_and_motion": "W 100%"}, {"frequency_cm-1": 151, "symmetry": "B1g", "allowed_in": "neither Raman nor infrared", "gruneisen_parameter": 2.7, "slope_cm-1_per_GPa": 1.1, "kinetic_energy_and_motion": "W 99%"}, {"frequency_cm-1": 189, "symmetry": "B2u", "allowed_in": "neither Raman nor infrared", "gruneisen_parameter": 1.44, "slope_cm-1_per_GPa": 0.7, "kinetic_energy_and_motion": "W 100%"}, {"frequency_cm-1": 258, "symmetry": "A1g", "allowed_in": "Raman", "gruneisen_parameter": 1.68, "slope_cm-1_per_GPa": 1.2, "kinetic_energy_and_motion": "W 100%"}, {"frequency_cm-1": 469, "symmetry": "E1u", "allowed_in": "infrared", "gruneisen_parameter": 1.85, "slope_cm-1_per_GPa": 2.3, "kinetic_energy_and_motion": "N 96%; stretches W–N"}, {"frequency_cm-1": 494, "symmetry": "E2g", "allowed_in": "Raman", "gruneisen_parameter": 1.74, "slope_cm-1_per_GPa": 2.3, "kinetic_energy_and_motion": "N 97%; stretches W–N"}, {"frequency_cm-1": 495, "symmetry": "B1g", "allowed_in": "neither Raman nor infrared", "gruneisen_parameter": 2.59, "slope_cm-1_per_GPa": 3.4, "kinetic_energy_and_motion": "N 99%; stretches W–N"}, {"frequency_cm-1": 574, "symmetry": "A2u", "allowed_in": "infrared", "gruneisen_parameter": 2.12, "slope_cm-1_per_GPa": 3.3, "kinetic_energy_and_motion": "N 96%; stretches W–N"}], "bulk_modulus_GPa": 373, "percent_change_of_axes_for_1_percent_of_volume": {"a": 0.35, "c": 0.31}}, "ground_state": {"method": "r²SCAN", "program": "dft", "energy_above_hull_meV_per_atom": 72, "magnetic_order": "none"}, "notes_on_the_results": {"notes": ["If it's really a metal, free electrons largely hide the infrared lines.", "A separate calculation of its harmonic spectrum, by frozen waves, found no imaginary mode at its own wavevectors."]}, "run_times": {"this_property": ["r²SCAN relaxation in a fixed cell, 7 runs (6 atoms, 1,445 k-points): from 12 s to 26 s (both of those: 3 steps) on 4 vCPUs (AMD EPYC), summing to 1.8 min.", "r²SCAN DFPT Γ-point phonons with their ground state, 3 runs (6 atoms, 1,445 k-points): 53 s to 2.0 min each on 16 vCPUs (AMD EPYC), summing to 3.8 min.", "Together these used 68 vCPU-minutes."]}}